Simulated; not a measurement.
{"formula": "Ge3As2Se6", "space_group": "R-3m", "property": "effective masses", "method": {"name": "r²SCAN+rVV10 without spin–orbit coupling or phonons, as the bare bands' conductivity masses, averaged over each edge's carriers at 300 K", "program": "The DFT code and BoltzTraP2 26.3.1", "known_error": "In our tests against HSE06 with spin–orbit coupling, r²SCAN's mean masses were 8% off for the electrons of 12 semiconductors and 13% off for the holes of nine, which were mostly too light."}, "notes": ["A carrier's mass is the harmonic mean over directions.", "The distance to the next band is the least at one k-point, among the states within 0.1 eV of the edge.", "Coordinates of k are in the reciprocal axes of the conventional cell."], "caution": "The crystal's structure or ground state is in some doubt; see the notes after the results.", "structure": {"cell": {"a": 3.868, "c": 57.085}, "sites": [["Ge", "3a", 0, 0, 0], ["Ge", "6c", 0, 0, 0.2751], ["As", "6c", 0, 0, 0.4504], ["Se", "6c", 0, 0, 0.0863], ["Se", "6c", 0, 0, 0.1919], ["Se", "6c", 0, 0, 0.3621]], "relaxed_in": "r²SCAN+rVV10", "starting_structure": "a calculated one from the Alexandria database"}, "values": {"electron_mass_mₑ": 0.23, "electron_masses_by_direction_mₑ": {"in the ab plane": 0.16, "along c": 1.4}, "electron_density_of_states_mass_mₑ": 1.2, "effective_density_of_conduction_states_at_300_K_per_cm3": 3.1e+19, "conduction_bottom_at": "near k = (0.05, 0.05, 1.5)", "distance_to_the_next_conduction_band_eV": 0.11, "hole_mass_mₑ": 0.3, "hole_masses_by_direction_mₑ": {"in the ab plane": 0.21, "along c": 2.8}, "hole_density_of_states_mass_mₑ": 1.3, "effective_density_of_valence_states_at_300_K_per_cm3": 3.7e+19, "valence_top_at": "near k = (0.05, 0, 0.67)", "distance_to_the_next_valence_band_eV": 0.37}, "ground_state": {"method": "r²SCAN+rVV10", "program": "dft", "energy_above_hull_meV_per_atom": 112, "magnetic_order": "none"}, "notes_on_the_results": {"notes": ["The remaining notes are on the crystal's structure and ground state.", "In r²SCAN+rVV10, a gap as narrow as this crystal's is often half the real one, or less."]}, "run_times": {"this_property": ["r²SCAN+rVV10 single point with band energies, 2 runs (11 atoms, 121 k-points): 6 s (bands at 1 k-point) and 16 s (bands at 30 k-points) on 4 vCPUs (AMD EPYC).", "r²SCAN+rVV10 single point with band energies, 5 runs (11 atoms, 121 k-points): from 13 s (bands at 233 k-points) to 20 s (bands at 320 k-points) on 16 vCPUs (AMD EPYC), summing to 82 s.", "BoltzTraP2, band interpolation and Boltzmann transport (11 atoms, 7 bands, 691 irreducible k-points): 26 s on 4 vCPUs (Intel Xeon).", "Together these used 25 vCPU-minutes."]}}